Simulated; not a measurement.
{"formula": "La6CoAs2", "space_group": "Pmc2_1", "property": "magnetic ground state among collinear orders", "method": {"name": "r²SCAN+rVV10", "program": "dft", "known_error": "On metals of V to Ni other than oxides and halides in our tests, it told rightly whether a magnet has a net moment or is an antiferromagnet in 82 of 96, made strong magnets' net moments 14% too large on average, and gave moments to 13 of 22 that have no magnetic order. Its competing phases and elements may have used any of our builds. Put on one zero, their energies agreed within 0.13 meV per atom in nine of ten, but about one magnetic run in fifty ended in another state."}, "notes": ["The moments are spins alone, and a site's is that within a sphere whose radius is about 0.4 of its atom's shortest bond.", "A label such as La2 counts that element's sites, in the structure's order.", "r²SCAN puts the magnetic metals Cr, Fe and Co too low in energy beside many of their compounds, so one that has been made can seem unstable, most of all where that element is among its competing phases.", "Plain r²SCAN's moments in the antiferromagnetic metals that we tested were about right where the measured ones are large, but 1 to 2 μB too high where those are about 2 μB or less. Plain r²SCAN also gives moments, small or large, to many metals that have no magnetic order."], "caution": "Some of these results are doubtful; see the notes after them.", "structure": {"cell": {"a": 4.274, "b": 14.391, "c": 8.08}, "sites": [["La", "2a", 0, 0.0302, 0], ["La", "2a", 0, 0.2494, 0.3403], ["La", "2a", 0, 0.4674, 0.9827], ["La", "2b", 0.5, 0.1333, 0.6665], ["La", "2b", 0.5, 0.2502, 0.0028], ["La", "2b", 0.5, 0.3741, 0.6493], ["Co", "2a", 0, 0.2555, 0.7144], ["As", "2b", 0.5, 0.0837, 0.2808], ["As", "2b", 0.5, 0.4138, 0.265]], "relaxed_in": "r²SCAN+rVV10", "starting_structure": "a calculated one from the Alexandria database"}, "values": {"magnetic_order": "antiferromagnetic", "kind_of_order_is_decided_in_this_method": true, "net_moment_μB_per_formula_unit": 0.0, "site_moments_μB": {"La2": [0.07, -0.07], "La1": [0.21, -0.21], "La3": [0.18, -0.18], "La5": [0.05, -0.05], "La4": [0.06, -0.06], "La6": [0.16, -0.16], "Co": [1.09, -1.09]}, "list_of_orders": [{"order": "parallel spins", "energy_meV_per_magnetic_atom": 0}, {"order": "the ground state's order (spins opposed in none of the Co–Co pairs at 4.27 Å and 1/3 at 8.18 Å)", "energy_meV_per_magnetic_atom": 19.0}, {"order": "spins opposed in none of the Co–Co pairs at 4.27 Å and 2/3 at 8.18 Å", "energy_meV_per_magnetic_atom": 47}, {"order": "spins opposed in all of the Co–Co pairs at 4.27 Å and 2/3 at 8.18 Å", "energy_meV_per_magnetic_atom": 59}]}, "ground_state": {"method": "r²SCAN+rVV10", "program": "dft", "energy_above_hull_meV_per_atom": 70}, "notes_on_the_results": {"notes": ["By their coarse meshes of k-points, the list's energies can be several meV off.", "The crystal's relaxation began in space group P-62m with 9 atoms in the primitive cell, and didn't keep that symmetry.", "Spins are parallel out to 8.08 Å, and opposed in all of the Co–Co pairs at 8.12 Å and in none at 8.39 Å. The spins form (010) layers 7.0 to 7.4 Å apart, two up and two down. In the usual hexagonal axes of the undistorted crystal, they are (100) layers.", "This is the lowest state found from six collinear starts. The list's distances and energies, per Co, are from rougher runs with fewer k-points, on the structure relaxed from parallel spins. With the two compared states relaxed and with the full k-points, this state lies 25 meV per Co below parallel spins. The list leaves out further states, from +62 up.", "This order ends lower than in the list, after a relaxation that strains the crystal by up to 1.5% and shifts atoms by up to 0.44 Å."]}}